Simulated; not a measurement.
{"property": "migration barrier of a dopant or an impurity", "host": "Au", "host_structure": "fcc", "guest": "Nb", "defect": "Nb on a site of Au, paired with a vacancy of Au", "definition": "The highest point of the lowest path that was found on which the guest can travel without end in at least one direction, counted from the defect's lowest form (a form is a relaxed local minimum). As for diffusion in equilibrium, the path needn't pass through that form, though a guest that starts there has to get out of it first. Only paths on which the vacancy stays within 4.2 Å of the guest's site count, so the path has any way that the vacancy needs round the guest as well as their exchange. It leaves out the energy to form the vacancy.", "method": "Plane-wave PAW DFT in our DFT code, on the host's r²SCAN lattice, with the supercell fixed and all atoms free. Forms were relaxed from many starts and joined by climbing-image elastic bands, in r²SCAN at 420 eV, in 108 sites with 2×2×2 k-points. In all it took 8 relaxations and 7 bands in r²SCAN. r²SCAN's barrier is from single points on the deciding structures, at 520 eV with 4×4×4 k-points. The moments were free, from one start in which none was reversed. There is no zero-point, thermal, spin–orbit or added dispersion term.", "known_errors": "r²SCAN missed 10 measured activation energies of solutes in Cu and Al by 0.23 eV on average (at worst 0.56 too low). No other host was checked. The search can miss a lower form or path. A second one, with other random starts and twice the effort, moved 3 of 97 barriers by over 0.1 eV. VASP, on the same structures, came within 0.02 eV of 18 r²SCAN barriers of closed-shell defects in hosts with a gap, on average, and 0.11 at worst.", "migration_barrier_eV": {"r2SCAN": 1.43}, "r2SCAN_barrier_is_for_travel": "in all three dimensions", "highest_hop_in_which_the_guest_moves": {"top_over_the_lowest_form_eV": {"r2SCAN": 1.43}, "top_over_its_own_lower_end_in_r2SCAN_as_relaxed_eV": 1.33}, "diffusion_by_thermal_vacancies": {"about": "The activation energy is the formation energy, less the binding (positive if they attract), plus the migration barrier, all in r²SCAN.", "r2SCAN_vacancy_formation_eV": 0.46, "r2SCAN_binding_of_the_lowest_pair_eV": 0.1, "r2SCAN_activation_energy_eV": 1.79}, "directions": {"about": "These are r²SCAN's as relaxed, and those by extent count from form A. Directions and planes are in the conventional cell, and stand for their equivalents, which together may span more dimensions than one path does. All but the lowest had a lighter search, and so are upper bounds.", "r2SCAN_barriers_by_extent_of_travel_eV": {"in all three dimensions": 1.58}}, "path": {"about": "Structures and energies here are r²SCAN's as relaxed, before the final single points, and energies count from form A. A letter stands for all of a form's copies by symmetry, and a hop may be taken either way. Up to five of the lowest forms are listed, with those on the path. Other atoms than those named may lie well off their sites.", "forms": {"A": {"r2SCAN_energy_eV": 0.0, "is": "Nb on a site of Au, with a site of Au empty 4.1 Å from its own. Nearest to the guest are 12 Au at 2.86 to 2.89 Å."}, "B": {"r2SCAN_energy_eV": 0.25, "is": "Nb on a site of Au, with a site of Au empty 2.9 Å from its own. Nearest to the guest are 11 Au at 2.81 to 2.89 Å."}}, "hops": [{"hop": 1, "between": ["B", "A"], "largest_moves": "Au by 2.8 Å", "r2SCAN_energies_along_it_eV": [0.25, 0.34, 0.52, 0.6, 0.54, 0.35, 0.13, 0.0]}, {"hop": 2, "between": ["B", "B"], "largest_moves": "Nb by 2.9 Å", "r2SCAN_energies_along_it_eV": [0.25, 0.37, 0.81, 1.33, 1.58, 1.33, 0.81, 0.37, 0.25], "is_the_highest": true, "its_moments_or_occupations_change_on_the_way": true}], "a_sequence_of_hops_that_repeats": [1, 2, 1], "at_the_highest_saddle": "Nearest to the guest are 4 Au at 2.70 Å and 4 Au at 3.00 Å."}, "r2SCAN_as_relaxed_by_sites_in_the_supercell_eV": {"108": 1.58}, "structures": {"about": "The cells are the host's r²SCAN ones. The atoms are those within 4.5 Å of the guest, in Å from it, as r²SCAN relaxed them. The saddle needn't lie beside the lowest form.", "space_group": "Fm-3m (225)", "conventional_cell_ang": [[4.125, 0.0, 0.0], [0.0, 4.125, 0.0], [0.0, 0.0, 4.125]], "supercell_ang": [[0.0, 0.0, 12.374], [12.374, 0.0, 0.0], [0.0, 12.374, 0.0]], "lowest_form": ["Nb 0.00 0.00 0.00", "Au -2.05 0.00 -2.00", "Au -2.05 0.00 2.00", "Au -2.05 -2.00 0.00", "Au -2.05 2.00 0.00", "Au 0.01 2.03 -2.03", "Au 0.01 -2.03 2.03", "Au 0.01 -2.03 -2.03", "Au 0.01 2.03 2.03", "Au 2.06 0.00 2.03", "Au 2.06 2.03 0.00", "Au 2.06 0.00 -2.03", "Au 2.06 -2.03 0.00", "Au 0.03 4.17 0.00", "Au 0.03 0.00 -4.17", "Au 0.03 -4.18 0.00", "Au 0.03 0.00 4.18", "Au 4.22 0.00 0.00"], "highest_saddle": ["Nb 0.00 0.00 0.00", "Au 1.04 -1.04 2.27", "Au 1.04 -1.04 -2.27", "Au -1.04 1.04 2.27", "Au -1.04 1.04 -2.27", "Au -0.88 2.87 0.00", "Au 0.88 -2.87 0.00", "Au -2.87 0.88 0.00", "Au 2.87 -0.88 0.00", "Au -1.03 -3.03 2.06", "Au 3.03 1.03 2.06", "Au -3.03 -1.03 2.06", "Au 1.03 3.03 2.06", "Au -1.03 -3.03 -2.06", "Au -3.03 -1.03 -2.06", "Au 1.03 3.03 -2.06", "Au 3.03 1.03 -2.06", "Au 3.03 3.04 0.00", "Au -3.03 -3.04 0.00", "Au 1.06 1.06 4.23", "Au -1.06 -1.06 4.23", "Au 1.06 1.06 -4.23", "Au -1.06 -1.06 -4.23"]}, "warnings_in_any_run_including_those_set_aside": {"cutoff_below_recommended": "The cutoff of 420 eV is below the recommended 500 eV.", "lost_moment": "An atom or the cell lost its initial magnetic moment.", "changed_spin": "The magnetic moment of an atom or the cell changed by 0.1 Bohr magnetons between two SCF runs.", "neb_electronic_states": "The barrier may be based on energies from two different electronic states."}, "run_times": ["a stretch of the search, which is many r²SCAN relaxations and elastic bands, in our DFT code, 2 runs (107 atoms): 2,854 to 7,083 s each on 32 vCPUs (Intel Xeon).", "r²SCAN single point, at the higher cutoff and on the finer mesh, in our DFT code, 6 runs (107 atoms): 591 to 1,863 s each on 32 vCPUs (AMD EPYC, Intel Xeon).", "r²SCAN relaxation and single point of a cell without the pair, in our DFT code, 2 runs (107 to 108 atoms): 552 to 667 s each on 16 vCPUs (AMD EPYC).", "r²SCAN relaxation and single point of a cell without the pair, in our DFT code, 2 runs (108 atoms): 1,338 to 1,475 s each on 32 vCPUs (AMD EPYC, Intel Xeon)."]}